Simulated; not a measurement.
{"film": "amorphous In–Ga–Zn oxide (In:Ga:Zn = 3:1:2)", "defect": "one added H", "method": "Plane-wave PAW DFT in VASP 6.6.1, with the potentials In_d, Ga_d_GW, Zn, O and H, at 450 eV, in a periodic amorphous cell of about 72 metal atoms, made self-consistent at the one k-point (¼, ¼, ¼). Each run begins with a rough one in PBEsol, which in a charged cell gives a BRMIX warning, as it starts from neutral atoms. Every run is a single point at a structure that r²SCAN relaxed in our DFT code, in a cell that a learned potential had quenched. A defect's structure is a minimum from a search about one site. It needn't be the lowest there, nor its charge the stable one. The cell has one defect for about 100 O, and a uniform background cancels any charge. Its O are matched to the perfect film's by the least movement, which also names any vacant site, and a distance from the defect is from the nearest of that site and its H. r²SCAN and LAK are meta-GGAs, and HSE06 is a screened hybrid. A hyperfine coupling, as ESR or ENDOR sees it, is between the cell's one unpaired electron and a nucleus, with the atoms at rest, scalar relativity and no spin–orbit coupling. It has an isotropic (Fermi contact) part and a dipolar one, and its principal values include both. The core's polarisation is included for O, and left out for the metals. The nuclear g-factors are 5.586 for ¹H, −0.758 for ¹⁷O, 1.231 for ¹¹⁵In, 1.344 for ⁶⁹Ga and 0.350 for ⁶⁷Zn, from PySCF's table. An atom's spin is that within its own sphere, so the atoms' spins add up to less than one, and H's small sphere holds only about 37% of a neutral H atom's. The spread is the share of the atoms over which the spin lies, by the participation ratio of their spins' sizes. The pattern's standard deviation is that in field of all the ESR lines together, resolved splittings included, from the couplings of all the cell's In, Ga and H, taken as those isotopes, over all directions, at a g of 2 and in a much greater field. It isn't one line's width, and where one nucleus gives most of it, ESR may see separate lines. In, Ga and Zn count as bonded to O within 2.65, 2.35 and 2.5 Å, and to H within 2.45, 2.2 and 2.25, and H to O within 1.3.", "film's_making": "The film is modelled by 7 cubic, periodic and stoichiometric cells of 168 atoms, with no surface and no hydrogen of their own. A learned potential cooled each from a melt, at 10 K/ps from 1,900 to 700 K, at no pressure. 1 more of this film's cells was dropped for beginning to crystallise. r²SCAN relaxed the cells to zero pressure, though a cube keeps a shear stress of about 1 GPa, and aged them: it put a vacancy (neutral, and +2) or a proton at each O, or a hydride beside each metal atom, relaxed, undid that and relaxed again, and kept any form that was over 0.04 eV lower with no O–O or metal–metal bond. A wider search can still find lower ones. A sputtered or ALD film isn't made so, and its structure may differ.", "known_errors": "Such a form is almost never the stable one, and many sites have none. Of about 2,100, 99% lay over the mean of the two neighbouring charges in HSE06, and a neutral H atom by 1.7 to 3.2 eV. In eight small radicals in r²SCAN, each element's largest principal values were on average within 3% of those of PySCF with all electrons. In another, whose spin lies in a p orbital of O, r²SCAN's isotropic part there was 50% too large, and HSE06's 4%. At a Zn with spin in its d shell, the core's term that is left out can exceed the isotropic coupling. In six defects' cells in r²SCAN, four k-points moved the largest isotropic coupling by at most 3%, though in three the gap closed, so a larger cell, which wasn't tried, might not hold the electron so. LAK's and HSE06's values are at r²SCAN's structure, and would differ at their own. No second code has repeated a film.", "lab_check": "Against the largest principal values at ten nuclei, of interstitial Zn in ZnSe, H in CaF₂, muonium in MgO and the radicals ZnH, GaO and InO, HSE06's median miss was 5%, with eight within 30%, which passes our bars of 15% and three quarters. r²SCAN's was 5%, and LAK's 6%. But the only Ga and In among them, in GaO and InO, were 46 and 68% too small in HSE06, 30 and 44% in r²SCAN, and 10 and 12% in LAK. We found no measured coupling of a vacancy, or in a film.", "series": "Hyperfine couplings: added H atoms in amorphous In–Ga–Zn oxide (In:Ga:Zn = 3:1:2)", "cell": {"name": "cell 7, site 76", "atoms_with_no_defect": "In36 Ga12 Zn24 O96", "side_Å": 12.89, "film's_density_g/cm³": 6.19}, "charge": "0", "hydrogen_is": "H on metal", "about_this_form": ["This form is a minimum in r²SCAN, but not in HSE06. Relaxing it in HSE06 in our DFT code led to another structure, with a move of 1.7 Å and a formation energy about 1.6 eV lower, whose highest electron lies in the conduction band. All values here, HSE06's included, are at r²SCAN's structure."], "electrons": "one fewer than O²⁻, OH⁻, H⁻ and H₂ need, as with a neutral H atom or a hole on O", "energy_over_the_mean_of_the_two_neighbouring_charges'_forms_(at_−1,_the_one_that_was_searched_as_H⁻_on_metal)_in_HSE06_in_dft,_which_is_positive_if_this_form_is_never_the_stable_one_eV": 2.63, "spin's_spread": {"r²SCAN": 0.065, "LAK": 0.065, "HSE06": 0.048}, "atom_with_the_most_spin_in_its_sphere": {"r²SCAN": "O 156", "LAK": "O 156", "HSE06": "O 156"}, "nuclei,_which_are_any_H_and_the_atoms_with_the_most_spin_or_contact_density": [{"nucleus": "¹H of atom 168", "neighbours_(and_how_many_O_each_metal_has)": "Zn at 1.68 Å (3 O), Zn at 1.79 Å (4 O); nearest O at 2.58 and 2.59 Å", "spin_in_s,_p_and_d": {"r²SCAN": "0.085 0.000 0.000", "LAK": "0.082 0.000 0.000", "HSE06": "0.117 0.000 0.000"}, "isotropic_coupling_MHz": {"HSE06": 442}, "principal_values_MHz": {"HSE06": [440, 442, 445]}}, {"nucleus": "¹⁷O of atom 156", "neighbours_(and_how_many_O_each_metal_has)": "Zn at 1.92 Å (4 O), Zn at 1.92 Å (4 O), In at 2.13 Å (6 O)", "from_the_defect_Å": 2.59, "in_the_perfect_film": "Zn at 1.89 Å (4 O), Zn at 1.95 Å (4 O), In at 2.17 Å (6 O), In at 2.64 Å (7 O)", "moved_from_there_Å": 0.18, "spin_in_s,_p_and_d": {"r²SCAN": "0.004 0.171 0.000", "LAK": "0.005 0.176 0.000", "HSE06": "0.005 0.216 0.000"}, "isotropic_coupling_MHz": {"HSE06": -24}, "principal_values_MHz": {"HSE06": [16, 17, -106]}}, {"nucleus": "¹⁷O of atom 139", "neighbours_(and_how_many_O_each_metal_has)": "Zn at 1.95 Å (3 O), In at 2.17 Å (6 O), In at 2.20 Å (6 O), In at 2.23 Å (6 O)", "from_the_defect_Å": 2.58, "in_the_perfect_film": "Zn at 1.89 Å (4 O), Zn at 1.97 Å (4 O), In at 2.35 Å (6 O), In at 2.40 Å (6 O)", "moved_from_there_Å": 1.08, "spin_in_s,_p_and_d": {"r²SCAN": "0.003 0.100 0.000", "LAK": "0.003 0.101 0.000", "HSE06": "0.003 0.108 0.000"}, "isotropic_coupling_MHz": {"HSE06": -15.9}, "principal_values_MHz": {"HSE06": [4.4, 4.5, -56.4]}}, {"nucleus": "⁶⁷Zn of atom 68", "neighbours": "O at 1.92, 1.95, 2.07 and 2.12 Å; H at 1.79 Å; nearest metal In at 3.12 Å", "from_the_defect_Å": 1.79, "in_the_perfect_film": "O at 1.89, 1.94, 1.97 and 2.16 Å; nearest metal In at 3.06 Å", "moved_from_there_Å": 0.32, "spin_in_s,_p_and_d": {"r²SCAN": "-0.015 -0.008 0.107", "LAK": "-0.015 -0.010 0.112", "HSE06": "-0.021 -0.011 0.104"}, "isotropic_coupling_MHz": {"HSE06": -94}, "principal_values_MHz": {"HSE06": [-76, -93, -114]}}, {"nucleus": "⁶⁷Zn of atom 64", "neighbours": "O at 1.95, 1.95 and 1.98 Å; H at 1.68 Å; nearest metal Ga at 3.15 Å", "from_the_defect_Å": 1.68, "in_the_perfect_film": "O at 1.89, 1.93, 2.05 and 2.17 Å; nearest metal Ga at 3.12 Å", "moved_from_there_Å": 0.38, "spin_in_s,_p_and_d": {"r²SCAN": "0.004 0.017 0.039", "LAK": "0.004 0.017 0.040", "HSE06": "0.005 0.023 0.034"}, "isotropic_coupling_MHz": {"HSE06": 15.8}, "principal_values_MHz": {"HSE06": [4.5, 13.6, 29.2]}}, {"nucleus": "¹¹⁵In of atom 30", "neighbours": "O at 2.04, 2.13, 2.16, 2.26, 2.33 and 2.37 Å; nearest metal Zn at 3.03 Å", "from_the_defect_Å": 3.87, "in_the_perfect_film": "O at 2.06, 2.15, 2.17, 2.22, 2.32 and 2.39 Å; nearest metal Zn at 3.00 Å", "moved_from_there_Å": 0.1, "spin_in_s,_p_and_d": {"r²SCAN": "-0.002 -0.001 0.000", "LAK": "-0.003 -0.002 0.000", "HSE06": "-0.002 -0.002 0.000"}, "isotropic_coupling_MHz": {"HSE06": -60.7}, "principal_values_MHz": {"HSE06": [-60.1, -60.7, -61.4]}}, {"nucleus": "¹¹⁵In of atom 1", "neighbours": "O at 2.07, 2.13, 2.17, 2.17, 2.46 and 2.61 Å; nearest metal In at 3.27 Å", "from_the_defect_Å": 4.53, "in_the_perfect_film": "O at 2.06, 2.07, 2.17, 2.21, 2.50 and 2.57 Å; nearest metal Zn at 3.20 Å", "moved_from_there_Å": 0.1, "spin_in_s,_p_and_d": {"r²SCAN": "-0.002 -0.001 0.001", "LAK": "-0.002 -0.001 0.001", "HSE06": "-0.002 0.000 0.001"}, "isotropic_coupling_MHz": {"HSE06": -52.4}, "principal_values_MHz": {"HSE06": [-50.4, -53.0, -53.7]}}], "ESR_pattern's_standard_deviation_mT": {"whole": {"r²SCAN": 12.9, "LAK": 13.6, "HSE06": 14.2}, "without_the_nucleus_that_adds_most": {"r²SCAN": 11.5, "LAK": 11.8, "HSE06": 11.8}}, "run_times": ["r²SCAN single point with spin, and hyperfine couplings, in VASP (169 atoms): 2,817 s on 16 vCPUs (Intel Xeon).", "LAK single point with spin, and hyperfine couplings, in VASP (169 atoms): 1,388 s on 16 vCPUs (Intel Xeon).", "HSE06 single point with spin, and hyperfine couplings, in VASP (169 atoms): 3,305 s on 32 vCPUs (Intel Xeon)."]}